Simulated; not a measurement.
{"step": "Rh(acac)(CO)2* → Rh(acac)(CO)* + CO*", "abbreviations": {"acac": "acetylacetonate, C5H7O2"}, "face": "MnP-type RhSi(011)", "about": "Part of a network of reactions for the thermal atomic layer deposition of RhSi on itself. The slab was cut from the crystal at rev-vdW-DF2's lattice (a = 5.570, b = 3.107, c = 6.393 Å), and is 7.0 Å thick, with its lowest 50% of atoms held and Si outermost. In rev-vdW-DF2 it had the lowest surface energy of 38 endings of 9 low-index faces that aren't polar, each in its smallest cell, at chemical potentials midway between those of the film's equilibria with its two neighbouring solids. In rev-vdW-DF2's tests of this slab with Cl, CO and an adatom, a finer k-mesh than the energies' moved an energy of adsorption by up to 0.02 eV (1.2%), and more held layers by 0.05 eV (3.8%), where the percentages are of those energies' mean size. The film is taken to be this form of the crystal, though it may grow in another, or be amorphous.", "method": "Plane-wave PAW DFT in our DFT code. rev-vdW-DF2 made the structures and vibrations, from starts that learned potentials proposed, and r²SCAN+rVV10, optB88-vdW and RPBE are single points on those structures. optB88-vdW is close kin to rev-vdW-DF2, so their agreement shows little, and RPBE has no dispersion, so it binds large fragments too weakly. A star marks what is adsorbed. Each fragment is alone in its cell on a clean face, where a film that grows is crowded and rough. Energies are electronic, with no zero-point energy unless they say so. The slab is Rh48Si48, with its lowest 48 atoms held, in a cell of 1.58 nm² by 25 Å, with a dipole correction. Its k-mesh is 2×2 shifted for structures and 2×2 shifted for energies, which are extrapolated from a Gaussian smearing of 0.2 eV. Each energy had a search for lower electronic states. rev-vdW-DF2's also tested for a magnet, and the other methods have spin only where it found one. Wavenumbers are with the slab held still, so by the reduced mass the stretch of a bond to one of its atoms is too low, by up to about half where that atom is much the lighter. Reactants and products are each at their lowest found, and apart, from runs that aren't among those timed here. For a metal complex that any cycle doses, a whole silane, H2, O2, O3 and N2O, that is only among the forms in which it lands from the gas. Free molecules and solids were relaxed in rev-vdW-DF2 too, in cells and meshes of their own, and each method has one cutoff for them and the slab. Atoms count as bonded within 1.22 times the sum of their covalent radii plus 0.1 Å, and hollows of different stacking aren't told apart.", "search": "The learned potential PET-MAD began 18 scans and 40 guesses with the bonds half made, and refined the lowest, which it also tried at 24 other places. Another learned potential climbed from 32 copies of the lowest tops. DFT tried 2 of the lowest paths, and a lower one may exist. Moves between sites and conformers are taken to be faster than the step. One calculator jumped between all these structures, which is the likely cause of any warning on its trajectory's energy.", "known_errors": ["Against 15 barriers of small molecules on Ru, Rh, Ir and NiAl, derived from measurements (three are those of functionals that match molecular beams, one of them RPBE), the mean absolute error was 0.41 eV (46% of the mean size) in rev-vdW-DF2, 0.50 (55%) in r²SCAN+rVV10, 0.35 (39%) in optB88-vdW and 0.16 (18%) in RPBE. On average rev-vdW-DF2 put the 7 from the gas 0.56 eV (77%) too low, the 5 splittings on the surface 0.29 eV (31%) too low and the 3 recombinations 0.28 eV (22%) too high. In rev-vdW-DF2, 29 differences between them of over 0.2 eV (0.87 on average) were 58% off, and 86% had the right sign. So rev-vdW-DF2 missed our pass mark (0.2 eV and 25%, with differences under 50% off and 85% right in sign). RPBE met it. Trends between faces are barely tested. No measured case had a halogen, a precursor or a large ligand, or was on Mo or a silicide.", "In all 26 whole reactions that were checked against tabulated enthalpies (of metal halides, carbonyls and RuO₄), all four methods put the way from the gaseous precursor to the film too far uphill, by a mean 1.6 to 1.9 eV a molecule (47% to 57% of the mean size). Their spread doesn't show this error, and how it's shared among the steps is unknown.", "A random 162 steps were searched again on PET-MAD alone, about three times as hard and from another seed. In rev-vdW-DF2 its top was over 0.1 eV lower (about 14% of a typical barrier) in 24, and that much higher in 11. Only 10 of the lower ones were converged saddles that lead to the products, and those were at most 0.5 eV lower.", "As a test of the program alone, VASP made r²SCAN+rVV10 single points on the same structures for 1099 steps of smaller fragments without spin. Its barriers differed from our DFT code's by a mean 0.004 eV (0.6% of their mean size), and by at most 0.03."], "outcome": "The top is a saddle that was converged on DFT's forces, with a negative curvature along its mode. DFT relaxations from its two sides gave the structures before and after it. Those could stop at 0.05 eV/Å, so either may be a shelf and no true minimum.", "reaction_energy_eV": {"rev-vdW-DF2": -0.61, "r²SCAN+rVV10": -0.59, "optB88-vdW": -0.61, "RPBE": -0.43, "range": "0.18 eV, 32% of their mean size (0.02 eV without RPBE)", "signs": "agree"}, "in_rev-vdW-DF2": {"apart": {"Rh(acac)(CO)2*": "Rh to 4 Rh and 2 Si; O to 1 Si; C to 1 Rh (×2)", "Rh(acac)(CO)*": "Rh to 4 Rh and 2 Si; O to 1 Si (×2)", "CO*": "C to 2 Rh"}, "along_the_path": {"before": {"eV_against_the_top_on_the_structures_mesh": -0.88, "parting_Rh1–C18_Å": 2.03, "bonded": "Rh to 3 Rh and 2 Si; O to 1 Si; C to 1 Rh"}, "top": {"eV_against_the_top_on_the_structures_mesh": 0.0, "parting_Rh1–C18_Å": 3.02, "bonded": "Rh to 3 Rh and 2 Si; O to 1 Si; C to 1 Rh and 1 Si"}, "after": {"eV_against_the_top_on_the_structures_mesh": -0.36, "parting_Rh1–C18_Å": 3.42, "bonded": "Rh to 3 Rh and 2 Si; O to 1 Si; C to 1 Rh and 1 Si"}}, "at_the_top": {"bonds_to_the_slab_Å": {"Rh1–Si(s)": [2.24, 2.6], "Rh1–Rh(s)": [2.77, 2.83, 2.92], "O15–Si(s)": [1.72], "C18–Rh(s)": [1.95], "C18–Si(s)": [2.21]}, "own_bonds_Å": {"C2–C6": 1.5, "Rh1–O7": 2.13, "C6–O7": 1.25, "C6–C8": 1.44, "C8–C10": 1.38, "C10–C11": 1.49, "C10–O15": 1.34, "Rh1–C16": 1.86, "C16–O17": 1.16, "C18–O19": 1.17}, "bader_charge_e": -1.33, "bader_charges_e": {"Rh1": -0.07, "C2": -0.01, "C6": 0.85, "O7": -1.11, "C8": -0.04, "C10": 0.62, "C11": 0.01, "O15": -1.34, "C16": 0.97, "O17": -1.12, "C18": 0.74, "O19": -1.06}, "work_function_eV": {"clean": 4.84, "with_it": 4.53}, "d_band_centre_of_the_bonded_atoms_when_clean_eV": -2.07, "largest_move_of_a_slab_atom_Å": 0.3, "wavenumbers_cm-1": "410i 48 55 57 69 84 87 94 98 107 117 146 162 163 178 192 201 254 345 347 365 377 394 430 454 472 493 527 602 632 790 911 926 989 1000 1004 1011 1165 1220 1332 1334 1351 1399 1405 1416 1426 1499 1578 1862 1974 2875 2909 2978 2990 3047 3050 3100"}}, "run_times": ["a search for a fragment's poses with the learned potential PET-MAD (115 atoms): 1,617 s on 16 vCPUs (AMD EPYC).", "a search for a step's saddles with the learned potential PET-MAD (115 atoms): 1,607 s on 16 vCPUs (AMD EPYC).", "rev-vdW-DF2 search for a saddle and its ends in our DFT code, with the learned potential PET-MAD choosing the steps, 2 runs (115 atoms): 1,501 to 7,650 s each on 16 vCPUs (Intel Xeon).", "rev-vdW-DF2 relaxation of a slab in our DFT code (96 atoms): 34 s on 16 vCPUs (AMD EPYC).", "rev-vdW-DF2 single point on a slab in our DFT code, with a search for lower electronic states, 3 runs (96 to 115 atoms): 30 to 407 s each on 16 vCPUs (AMD EPYC).", "r²SCAN+rVV10 single point on a slab in our DFT code, with a search for lower electronic states, 2 runs (96 to 115 atoms): 138 to 386 s each on 16 vCPUs (AMD EPYC, Intel Xeon).", "optB88-vdW single point on a slab in our DFT code, with a search for lower electronic states, 2 runs (96 to 115 atoms): 26 to 53 s each on 16 vCPUs (AMD EPYC).", "RPBE single point on a slab in our DFT code, with a search for lower electronic states, 2 runs (96 to 115 atoms): 19 to 26 s each on 16 vCPUs (AMD EPYC).", "searches for saddles and their ends with a learned potential, and not DFT (115 atoms): 42 s on one shared H100.", "rev-vdW-DF2 force constants of an adsorbate by finite differences in our DFT code, 4 runs (115 atoms): 898 to 1,798 s each on 16 vCPUs (Intel Xeon)."]}